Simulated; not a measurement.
{"fragment": "cyclo[C(CCH2)CHCHCHCH]", "formula": "C7H6", "face": "IrAl(110)", "about": "Part of a network of reactions for the thermal atomic layer deposition of IrAl on itself. The slab was cut from the crystal at rev-vdW-DF2's lattice (a = 3.006 Å), and is 6.5 Å thick, with its lowest 50% of atoms held and Al and Ir outermost. In rev-vdW-DF2 it had the lowest surface energy, by only 1 to 3%, of 8 endings of 5 low-index faces that aren't polar, each in its smallest cell, at chemical potentials midway between those of the film's equilibria with its two neighbouring solids. In rev-vdW-DF2's tests of this slab with Cl, CO and an adatom, a finer k-mesh than the energies' moved an energy of adsorption by up to 0.04 eV (2.2%), a wider cell (where the site was the same) by 0.02 eV (1.0%), and more held layers by 0.08 eV (4.1%), where the percentages are of those energies' mean size.", "method": "Plane-wave PAW DFT. rev-vdW-DF2 made the structures and vibrations, from starts that learned potentials proposed, and r²SCAN+rVV10, optB88-vdW and RPBE are single points on those structures. optB88-vdW is close kin to rev-vdW-DF2, so their agreement shows little, and RPBE has no dispersion, so it binds large fragments too weakly. A star marks what is adsorbed. Each fragment is alone in its cell on a clean face, where a film that grows is crowded and rough. Energies are electronic, with no zero-point energy unless they say so. The slab is Al32Ir32, with its lowest 32 atoms held, in a cell of 1.02 nm² by 22.5 Å, with a dipole correction. Its k-mesh is 2×2 shifted for structures and 3×3 for energies, which are extrapolated from a Gaussian smearing of 0.2 eV. Each energy had a search for lower electronic states. rev-vdW-DF2's also tested for a magnet, and the other methods have spin only where it found one. Free molecules and solids were relaxed in rev-vdW-DF2 too, in cells and meshes of their own, and each method has one cutoff for them and the slab. Atoms count as bonded within 1.22 times the sum of their covalent radii plus 0.1 Å, and hollows of different stacking aren't told apart. Wavenumbers are with the slab held still, so by the reduced mass the stretch of a bond to one of its atoms is too low, by up to about half where that atom is much the lighter.", "search": "The learned potential PET-MAD relaxed 112 starts, which were made by docking it at random sites. It then tried 96 changes to the lowest. Another learned potential relaxed 144 more starts. DFT relaxed 3 of the proposed structures.", "known_errors": ["Against 9 binding energies of H, O and small molecules on Ru, Rh and Ir, derived from measurements, the mean absolute error was 0.33 eV (29% of the mean size) in rev-vdW-DF2, 0.49 (43%) in r²SCAN+rVV10, 0.33 (29%) in optB88-vdW and 0.29 (25%) in RPBE. In rev-vdW-DF2, all of them were too strong. RPBE's error is mostly that of NH₃ and two alkanes, which it binds too weakly or not at all. In rev-vdW-DF2, 7 differences between them of over 0.2 eV (0.61 on average) were 25% off, and 100% had the right sign. So rev-vdW-DF2 missed our pass mark (0.2 eV and 25%, with differences under 50% off and 85% right in sign). Trends between faces are barely tested. No measured case had a halogen, a precursor or a large ligand, or was on Mo or a compound.", "A random 75 early fragments were searched again, about three times as hard and from another seed. In rev-vdW-DF2 that found a state over 0.1 eV lower (3% of a mean formation energy) in 6 of them, by at most 0.8 eV. The larger ones among them had had about 50 to 65 starts on PET-MAD, where later ones have 112."], "first_starts_that_became_something_else_on_PET-MAD": {"cyclo[C(CCH2)CCHCHCH]* + H*": 1, "[C]1[CH2][CH]2[CH][CH][CH][C]12*": 1, "cyclo[C(CH2C)CHCHCHCH]*": 1}, "adsorption_energy_eV": {"reaction": "cyclo[C(CCH2)CHCHCHCH](g) → cyclo[C(CCH2)CHCHCHCH]*", "rev-vdW-DF2": -3.07, "r²SCAN+rVV10": -3.54, "optB88-vdW": -2.74, "RPBE": -1.29, "range": "2.25 eV, 85% of their mean size (0.80 eV without RPBE)", "signs": "agree"}, "formation_energy_eV": {"reaction": "7 CH4(g) → cyclo[C(CCH2)CHCHCHCH]* + 11 H2(g)", "rev-vdW-DF2": 7.11, "r²SCAN+rVV10": 7.87, "optB88-vdW": 7.35, "RPBE": 9.55, "range": "2.44 eV, 31% of their mean size (0.76 eV without RPBE)", "signs": "agree"}, "desorption": {"about": "Whole, by detailed balance with an ideal gas, assuming that every collision sticks with no barrier, on 15 sites a nm². It may react sooner. The adsorbate's atoms vibrate harmonically on a rigid slab, with imaginary modes and those under 50 cm⁻¹ raised to that, which understates the entropy of what is loosely bound.", "°C": [200, 300, 400], "rev-vdW-DF2_zero_point_change_on_adsorbing_eV": 0.05, "free_energy_of_adsorption_at_10_Pa_eV": {"rev-vdW-DF2": [-1.51, -1.19, -0.87], "r²SCAN+rVV10": [-1.99, -1.66, -1.35], "optB88-vdW": [-1.18, -0.86, -0.54], "RPBE": [0.27, 0.59, 0.91]}, "log10_rate_constant_per_s": {"rev-vdW-DF2": [-12.2, -6.6, -2.7], "r²SCAN+rVV10": [-17.2, -10.7, -6.2], "optB88-vdW": [-8.6, -3.6, -0.2], "RPBE": [6.8, 9.1, 10.7], "range": [24.0, 19.8, 16.9], "range_without_RPBE": [8.6, 7.1, 6.0]}}, "in_rev-vdW-DF2": {"bonded": "C to 1 Ir (×5); C to 1 Al and 1 Ir; C to 1 Al", "bonds_to_the_slab_Å": {"C1–Ir(s)": [2.18], "C4–Ir(s)": [2.15], "C4–Al(s)": [2.25], "C5–Al(s)": [2.15], "C6–Ir(s)": [2.45], "C8–Ir(s)": [2.28], "C10–Ir(s)": [2.21], "C12–Ir(s)": [2.25]}, "own_bonds_Å": {"C1–C4": 1.47, "C4–C5": 1.44, "C5–C6": 1.47, "C6–C8": 1.44, "C8–C10": 1.5, "C5–C12": 1.48, "C10–C12": 1.45}, "bader_charge_e": -0.97, "bader_charges_e": {"C1": -0.11, "C4": -0.31, "C5": -0.28, "C6": -0.12, "C8": -0.1, "C10": -0.11, "C12": -0.17}, "work_function_eV": {"clean": 5.22, "with_it": 4.39}, "d_band_centre_of_the_bonded_atoms_when_clean_eV": -1.69, "largest_move_of_a_slab_atom_Å": 0.27, "wavenumbers_cm-1": "120 147 186 255 285 341 368 425 479 495 586 612 656 749 757 802 814 854 891 917 950 968 1000 1028 1042 1080 1157 1226 1253 1273 1329 1346 1446 2972 3023 3024 3084 3093 3108", "poses_and_their_eV_above_it_on_the_structures_mesh": [["C to 1 Ir (×5); C to 1 Al and 1 Ir; C to 1 Al", 0.0], ["C to 1 Ir (×4); C to 1 Al and 1 Ir; C to 1 Al (×2)", 0.11]], "structure_Å": "C1 0.00 0.00 1.92; H2 0.82 0.31 2.58; H3 -0.95 0.40 2.30; C4 -0.03 -1.41 1.54; C5 1.13 -2.19 1.87; C6 2.52 -1.71 2.03; H7 2.78 -0.72 2.40; C8 3.43 -2.81 2.04; H9 4.36 -2.79 2.61; C10 2.61 -4.06 1.96; H11 2.91 -4.95 2.52; C12 1.23 -3.67 1.79; H13 0.42 -4.28 2.20; Ir(s) 0.26 0.53 -0.18; Al(s) 1.20 -1.94 -0.27; Ir(s) -1.39 -1.86 -0.06; Ir(s) 3.75 -2.01 -0.07; Ir(s) 2.08 -4.44 -0.15"}, "run_times": ["a search for a fragment's poses with the learned potential PET-MAD (77 atoms): 379 s on 16 vCPUs (AMD EPYC).", "relaxations with a learned potential, and not DFT (77 atoms): 39 s on one shared H100.", "rev-vdW-DF2 relaxation of a slab, 4 runs (64 to 77 atoms): 18 to 93 s each on 16 vCPUs (AMD EPYC, Intel Xeon).", "rev-vdW-DF2 single point on a slab, with a search for lower electronic states, 3 runs (64 to 77 atoms): 18 to 173 s each on 16 vCPUs (AMD EPYC).", "r²SCAN+rVV10 single point on a slab, with a search for lower electronic states, 2 runs (64 to 77 atoms): 67 to 159 s each on 16 vCPUs (AMD EPYC).", "optB88-vdW single point on a slab, with a search for lower electronic states, 2 runs (64 to 77 atoms): 24 to 29 s each on 16 vCPUs (AMD EPYC).", "RPBE single point on a slab, with a search for lower electronic states, 2 runs (64 to 77 atoms): 18 to 23 s each on 16 vCPUs (AMD EPYC).", "rev-vdW-DF2 force constants of an adsorbate by finite differences in the DFT code, 3 runs (77 atoms): 297 to 527 s each on 16 vCPUs (AMD EPYC, Intel Xeon)."]}